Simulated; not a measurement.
{"formula": "Sc2Au2Zn15", "space_group": "R-3m", "property": "plasma frequency and Fermi velocity", "method": {"name": "r²SCAN", "program": "The DFT code and BoltzTraP2 26.3.1", "known_error": "In our tests on 28 metals, its plasma frequencies missed the measured ones by 13% in the median and were mostly too high, most of all in the magnets Fe and FeSn, at 1.7 and 2.6 times the measured."}, "notes": ["BoltzTraP2 interpolated the bands from 1572 irreducible k-points. The sums over the Fermi surface are at 300 K, without spin–orbit coupling. The plasma frequency is Drude's, unscreened. All electrons are taken to have one mean free path λ, which isn't calculated. Correlations that make electrons heavier are left out."], "structure": {"cell": {"a": 8.827, "c": 12.904}, "sites": [["Sc", "6c", 0, 0, 0.3404], ["Au", "6c", 0, 0, 0.1126], ["Zn", "9d", 0.5, 0, 0.5], ["Zn", "18f", 0.3018, 0, 0], ["Zn", "18h", 0.1599, 0.8401, 0.486]], "relaxed_in": "r²SCAN", "starting_structure": "a calculated one from the Alexandria database"}, "values": {"plasma_frequency_eV": 4.08, "rms_fermi_velocity_1e5_m_per_s": 5.1, "resistivity_times_mean_free_path_1e-16_ohm_m2": 16.6, "lowest_plasma_frequency_eV": 3.83, "highest_plasma_frequency_eV": 4.54, "resistivity_times_mean_free_path_along_best_axis_1e-16_ohm_m2": 13.3, "resistivity_times_mean_free_path_along_worst_axis_1e-16_ohm_m2": 19.0}, "ground_state": {"method": "r²SCAN", "program": "dft", "energy_above_hull_meV_per_atom": 11, "magnetic_order": "none"}, "notes_on_the_results": {"notes": ["The plasma frequency is 3.83 eV in the ab plane and 4.54 along c, with a root mean square of 4.08. On their own k-mesh, these sums have 0.37 states per eV and atom at the Fermi level.", "The resistivity times λ is 19.0 × 10⁻¹⁶ Ω m² in the ab plane and 13.3 along c, with a harmonic mean of 16.6."]}, "run_times": {"this_property": ["r²SCAN single point with band energies, 9 runs (19 atoms, 175 k-points): from 10 s (bands at 44 k-points) to 2.2 min (bands at 320 k-points) on 16 vCPUs, summing to 11 min.", "BoltzTraP2, band interpolation and Boltzmann transport, 5 runs (19 atoms, 6 bands): from 3 s (98 irreducible k-points) to 13 s (1,572 irreducible k-points) on 4 vCPUs (AMD EPYC), summing to 28 s.", "Together these used 3.1 vCPU-hours."]}}